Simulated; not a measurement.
{"formula": "Sc4CoBi", "space_group": "C2/c", "property": "relaxed structure and formation energy", "method": {"name": "r²SCAN", "program": "our DFT code", "known_error": "On magnetic metals in our tests, it missed measured formation enthalpies by 0.08 eV per atom and volumes by 2% on average. Its competing phases and elements may have used any of our builds. Put on one zero, their energies agreed within 0.13 meV per atom in nine of ten, but about one magnetic run in fifty ended in another state."}, "notes": ["A learned potential took the relaxation's first steps, and DFT finished it. No distortion of lower symmetry was looked for, except any that an order of spins or orbitals brings, so the crystal may be unstable against one.", "The values with spin–orbit coupling rest on a further run, with no atom moved and the spins started along c. All the others leave it out. In our tests on six compounds, our DFT code and VASP differed by 0.01 eV per atom on average in the coupling's effect on the formation energy.", "The hull is built from a list of measured and predicted phases of these elements, in the same method. Most of those were relaxed by a learned potential and then loosely by DFT, which in a few left the potential's cell as it was.", "In our tests the cohesive energies of 22 transition metals missed by 0.4 eV per atom on average, and a compound carries its elements' errors in proportion.", "Without spin–orbit coupling, which lowers free atoms of Tl, Pb, Bi and Po, the cohesive energy is too high.", "The states at the Fermi level are averaged over about 0.1 eV.", "A label such as Sc1 counts that element's sites, in the structure's order.", "The formation energy is relative to hcp Sc (ferromagnetic in r²SCAN, unlike the real metal; the moments lower that metal by about 40 meV per Sc atom), ferromagnetic fcc Co (lower in r²SCAN than its usual form) and rhombohedral Bi.", "Our list of phases has no other structure of this formula, so none was compared.", "r²SCAN puts the magnetic metals Cr, Fe and Co too low in energy beside many of their compounds, so one that has been made can seem unstable, most of all where that element is among its competing phases. In our tests, the formation energies of CoSb, Co₂P, Zr₂Co, HfCo₂, FeGe, FeSi and Cr₃Si lay about 0.1 to 0.2 eV per atom above measured ones, but those of Pt's alloys with Cr or Fe (CrPt₃, FePt, FePt₃ and Fe₃Pt) lay about as far below."], "caution": "Some of these results are doubtful; see the notes after them.", "structure": {"cell": {"a": 8.368, "b": 12.502, "c": 5.614, "beta": 112.78}, "sites": [["Sc", "8f", 0.1063, 0.1632, 0.0664], ["Sc", "8f", 0.2298, 0.4286, 0.3554], ["Co", "4e", 0, 0.9998, 0.25], ["Bi", "4e", 0, 0.6291, 0.25]], "relaxed_in": "r²SCAN", "before_relaxation": {"source": "a calculated one from the Alexandria database", "space_group": "C2/c", "cell": {"a": 8.397, "b": 12.515, "c": 5.597, "beta": 112.3}, "sites": [["Sc", "8f", 0.1076, 0.1634, 0.0664], ["Sc", "8f", 0.2291, 0.4269, 0.3565], ["Co", "4e", 0, 0.9998, 0.25], ["Bi", "4e", 0, 0.6288, 0.25]]}}, "values": {"formation_energy_eV_per_atom": -0.394, "energy_above_hull_meV_per_atom": 40, "cohesive_energy_eV_per_atom": 4.25, "band_gap_eV": 0.0, "states_at_fermi_level_per_eV_per_atom": 0.49, "unenhanced_sommerfeld_coefficient_mJ_per_K2_per_mol_of_atoms": 1.16, "density_g_per_cm3": 5.49, "volume_Å3_per_atom": 22.56, "magnetic_order": "ferromagnetic", "kind_of_order_is_decided_in_this_method": false, "net_moment_μB_per_formula_unit": 0.24, "formation_energy_with_spin_orbit_eV_per_atom": -0.379, "band_gap_with_spin_orbit_eV": 0.0, "states_at_fermi_level_with_spin_orbit_per_eV_per_atom": 0.49, "dimensions_of_bonding": 3, "is_polar": false, "nearest_neighbours_Å": {"Sc–Co": 2.6, "Sc–Bi": 3.07}, "neighbours": {"Sc1": "2 Co at 2.60 and 2.62 Å (65° apart), 2 Bi at 3.08 Å and 8 Sc at 3.12 to 3.66 Å", "Sc2": "2 Co at 2.64 and 2.70 Å (63° apart), 3 Bi (1 at 3.07, 1 at 3.27 and 1 at 3.52 Å) and 8 Sc at 3.12 to 3.66 Å", "Co": "8 Sc at 2.60 to 2.70 Å and 2 Co at 2.81 Å", "Bi": "10 Sc at 3.07 to 3.52 Å"}, "lowest_mixture_of_other_formulas": [{"formula": "Sc12Co5Bi", "space_group": "Immm", "share_of_atoms": 0.6, "formation_energy_eV_per_atom": -0.284, "structure_is_from": "OQMD"}, {"formula": "Sc2Bi", "space_group": "P4/nmm", "share_of_atoms": 0.4, "formation_energy_eV_per_atom": -0.66, "structure_is_by_analogy": true}], "energy_above_that_mixture_meV_per_atom": 40}, "notes_on_the_results": {"notes": ["The magnetic order is undecided, since the lowest states are too close to rank with confidence. DFT often gives a metal weak moments that the real one lacks, so this one's may not be real."]}, "run_times": {"relaxation_and_ground_state": ["The learned potential PET-OMat, first guess at the structure, which DFT may not use (12 atoms): 12 s on 4 vCPUs (AMD EPYC).", "Our DFT code, r²SCAN single point, 2 runs (12 atoms): 26 s (175 k-points, light settings) and 59 s (36 k-points, spin-polarised) on 4 vCPUs (AMD EPYC).", "Our DFT code, r²SCAN single point, 14 runs: from 20 s (12 atoms, 320 k-points) to 3.8 min (24 atoms, 96 k-points, spin-polarised, light settings) on 16 vCPUs (AMD EPYC), summing to 22 min.", "Our DFT code, r²SCAN relaxation, 2 runs (12 atoms): 29 s (320 k-points, 4 steps) and 97 s (175 k-points, spin-polarised, 6 steps) on 16 vCPUs (AMD EPYC).", "Our DFT code, r²SCAN single point with band energies (12 atoms, 320 k-points, bands at 222 k-points, spin-polarised): 1.9 min on 16 vCPUs (AMD EPYC).", "Our DFT code, r²SCAN single point with density of states (12 atoms, 75 k-points, 600-point k-mesh for the density of states, spin-polarised): 44 s on 16 vCPUs (AMD EPYC).", "Our DFT code, r²SCAN+SOC single point with density of states (12 atoms, 75 k-points, 600-point k-mesh for the density of states): 2.8 min on 16 vCPUs (AMD EPYC).", "Together these used 8.1 vCPU-hours."]}}